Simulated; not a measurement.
{"formula": "Mg2NbN3", "space_group": "C2/c", "property": "point defect", "of": {"defect": "S on N's site", "site": ["N", "4e", 0, 0.0995, 0.25]}, "method": {"name": "r²SCAN supercell at one k-point, searched from several starting structures in PBEsol, relaxed in VASP, given its energies by single points in our DFT code, corrected for its size, and set against HSE06's band edges", "program": "VASP 6.6.1 for the supercells' structures, with our DFT code for their energies, our DFT code for the band edges and the permittivity, and pydefect 0.10.1 for the correction", "known_error": "Twenty donors' levels were 0.15 eV from measured ones on average, but the seven deeper than 0.1 eV were 0.4 off and the worst 1.4; formation energies were 0.5 eV off for Schottky and Frenkel pairs, nearly all in halides, and a like calculation of neutral oxygen vacancies was 0.8 eV off. All those tests but the oxygen vacancies' had VASP's energies for the supercells, and not our DFT code's. The cells weren't relaxed again in our DFT code, which would usually change the energies only slightly."}, "notes": ["Charges from +1 to −1 were calculated, in a supercell of 72 atoms whose images lie 9.5 Å apart. There, at one mean-value k-point, away from Γ, VASP relaxed eleven defect structures with PBEsol, and then, with r²SCAN, the best at each charge that the defect held. A relaxation stops, often at its first step in the second functional, once it is predicted to gain under 4 meV more in the first or 8 meV in the second, and that gain is counted. One that runs out of steps may have up to 50 meV left. The size correction (after Kumagai and Oba) uses a static permittivity of 11 to 76 by axis. Of two sites it is on the one that is lowest at a charge of +1, by 0.18 eV in PBEsol. Its other charges were started only there, and on another site its levels may differ.", "The remaining notes are on the crystal's structure and ground state.", "The gap in r²SCAN is typically 20 to 30% too narrow, by our tests."], "caution": "Some of these results are doubtful; see the notes after them.", "structure": {"cell": {"a": 9.485, "b": 6.153, "c": 5.7, "beta": 117.83}, "sites": [["Mg", "8f", 0.1649, 0.0806, 0.0772], ["Nb", "4e", 0, 0.4106, 0.25], ["N", "4e", 0, 0.0995, 0.25], ["N", "8f", 0.1563, 0.4303, 0.0736]], "relaxed_in": "r²SCAN", "starting_structure": "a calculated one from the Materials Project"}, "values": {"host_band_gap_eV": 2.31, "stable_charges": [1, 0], "further_charges_may_be_stable": true, "transition_levels": [{"charges": "+1/0", "above_valence_band_eV": 2.22, "below_conduction_band_eV": 0.08, "kind": "probably a shallow donor"}], "formation_energy_with_fermi_level_at_valence_band_top_eV": {"+1": 0.58, "0": 2.8}, "formation_energy_with_fermi_level_in_mid_gap_eV": 1.73, "growth_for_these_energies": {"favours_the_defect": "most", "chemical_potentials_from_elements_at_0_K_eV": {"S": -2.18, "N": -1.03}, "in_equilibrium_with": ["solid MgNb₂N₃ from our own calculations", "solid MgS from the Materials Project"]}, "unpaired_electrons": {"+1": 0, "0": 1}}, "ground_state": {"method": "r²SCAN", "program": "our DFT code", "energy_above_hull_meV_per_atom": 0, "magnetic_order": "none"}, "notes_on_the_results": {"notes": ["Aligned by the mean electrostatic potential, HSE06's valence-band top lies 0.48 eV below r²SCAN's, and its conduction-band bottom 0.25 eV above r²SCAN's, whose gap is 1.58 eV with the supercell's settings. Unless it is said below, a deep level stays put while those edges move, so its depth changes by that edge's shift.", "The formation energies and levels are from single points in our DFT code with r²SCAN, at the same k-point, on the structures that VASP relaxed: the perfect cell's and the defect's at charges of +1 and 0. The elements' energies are our DFT code's too, as the chemical potentials are. The structures, the spins and the orbitals that decide which states count are VASP's. So are r²SCAN's own gap and band edges above.", "At a charge of 0 the electron has a wide orbital made of the band's own states, so that electron's energy is counted from the conduction-band bottom, and moves with it from r²SCAN to HSE06.", "At a charge of +1, it has 4 Mg at 2.33 to 2.36 Å and 1 Nb at 2.35 Å, where N had 1 Nb at 1.91 Å and 4 Mg at 2.10 to 2.21 Å. At a charge of 0, with one unpaired electron and 58% of the atoms' spin on three Nb, it has 4 Mg at 2.31 to 2.36 Å and 1 Nb at 2.37 Å, where N had 1 Nb at 1.91 Å and 4 Mg at 2.10 to 2.21 Å.", "At a charge of −1 the extra electrons spread widely from each of the search's usual starting structures that settled in PBEsol, whose conduction band lies too low. So four distorted starting structures were relaxed again at a k-point where that band lies 0.45 eV higher. None gave a settled structure with those electrons localised in the gap. A DX centre isn't ruled out.", "N₂ is taken as no richer than at 1000 K and 1 bar, and all else is at 0 K. The supercell's shape and volume were held, and the strain around this S reaches its images, so the formation energies may be too high or too low.", "The level (+1/0) is probably shallow, since nearly all of its depth is the correction for the cell's size. Only the nearest neighbours are listed, so longer bonds may be left out."]}, "run_times": {"this_property": ["Our DFT code, r²SCAN single point (12 atoms, 60 k-points): 6 s on 4 vCPUs (Intel Xeon 6975P-C).", "Our DFT code, HSE06 single point with band energies (12 atoms, 60 k-points, bands at 5 k-points): 46 s on 16 vCPUs (AMD EPYC).", "Our DFT code, r²SCAN single point with band energies (12 atoms, 5×5×5 k-mesh, bands at 4 k-points): 9 s on 4 vCPUs (AMD EPYC).", "Our DFT code, r²SCAN DFPT Γ-point phonons, permittivity and Born charges with their ground state (12 atoms, 105 k-points, further k-points of its own for the field's response): 44 s on 16 vCPUs (Intel Xeon).", "pydefect, finite-size charge corrections, 14 runs: 2 to 4 s each on 4 vCPUs (AMD EPYC), summing to 39 s.", "Our DFT code, r²SCAN single point, 3 runs (72 atoms, 1 k-point): from 13 s (charged cell) to 34 s (spin-polarised) on 4 vCPUs (Intel Xeon), summing to 67 s.", "Its runs, timed or not, include those on the perfect crystal, and any on an element, but not those behind its hull of competing phases."]}}